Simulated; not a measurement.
{"formula": "AgScNpSe4", "space_group": "Imma", "property": "relaxed structure and formation energy", "method": {"name": "r²SCAN+rVV10", "program": "dft", "known_error": "On compounds of Pa to Cm in our tests, with or without rVV10, it missed over 50 measured formation enthalpies by 0.07 to 0.08 eV per atom and 147 volumes by 2.2% on average."}, "notes": ["A learned potential took the relaxation's first steps, and DFT finished it. No distortion of lower symmetry was looked for, except any that an order of spins or orbitals brings, so the crystal may be unstable against one.", "The values with spin–orbit coupling rest on a further run, with no atom moved and the spins started along c. All the others leave it out. With Pa to Cm we haven't tested the coupling's effect on the formation energy against measurement, and it can differ much between functionals and between programs.", "The hull is built from a list of measured and predicted phases of these elements, in the same method. Most of those were relaxed by a learned potential and then loosely by DFT, which in a few left the potential's cell as it was.", "In our tests the cohesive energies of 22 transition metals missed by 0.4 eV per atom on average, and a compound carries its elements' errors in proportion.", "In our tests the cohesive energies of Th to Cm missed by up to 1 eV per atom.", "A label such as Se1 counts that element's sites, in the structure's order.", "Our list of phases has no other structure of this formula, so none was compared.", "A partly filled 5f shell has several states in r²SCAN, and a calculation can end in one that is up to 0.1 eV per atom above the lowest, with another gap and another ranking of the magnetic orders.", "The moments on neptunium are the spins alone, without the orbital moment, which opposes the spin and is usually as large or larger. The real moments on neptunium, and their order, may be quite different, or they may vanish.", "Neptunium has no stable isotope, so this crystal is radioactive.", "r²SCAN+rVV10 can choose the wrong magnetic order, or give one to a crystal that really has none."], "values": {"formation_energy_eV_per_atom": -1.406, "energy_above_hull_meV_per_atom": 32, "cohesive_energy_eV_per_atom": 4.71, "band_gap_eV": 1.04, "gap_is_direct": false, "least_direct_gap_eV": 1.07, "density_g_per_cm3": 6.32, "volume_Å3_per_atom": 26.49, "magnetic_order": "antiferromagnetic", "kind_of_order_is_decided_in_this_method": true, "net_moment_μB_per_formula_unit": 0.0, "formation_energy_with_spin_orbit_eV_per_atom": -1.4, "band_gap_with_spin_orbit_eV": 0.94, "dimensions_of_bonding": 3, "is_polar": false, "nearest_neighbours_Å": {"Ag–Se": 2.61, "Sc–Se": 2.71, "Np–Se": 2.81}, "neighbours": {"Ag": "4 Se (2 at 2.61 and 2 at 2.67 Å) [AgSe₄ tetrahedron, angles 100 to 127°]", "Sc": "6 Se at 2.71 Å [ScSe₆ octahedron, angles 86 to 94°]", "Np": "6 Se (2 at 2.81 and 4 at 2.83 Å) [NpSe₆ octahedron, angles 84 to 96°]", "Se1": "1 Ag at 2.61 Å, 2 Sc at 2.71 Å and 1 Np at 2.81 Å", "Se2": "1 Ag at 2.67 Å, 1 Sc at 2.71 Å and 2 Np at 2.83 Å"}, "shortest_distances_of_other_pairs_Å": {"Sc–Sc": 3.95}, "lowest_mixture_of_other_formulas": [{"formula": "AgScSe2", "space_group": "P-3m1", "share_of_atoms": 0.571, "formation_energy_eV_per_atom": -1.285, "structure_is_from": "the Materials Project"}, {"formula": "NpSe2", "space_group": "Pbcm", "share_of_atoms": 0.429, "formation_energy_eV_per_atom": -1.643, "structure_is_by_analogy": true}], "energy_above_that_mixture_meV_per_atom": 32}, "structure": {"cell": {"a": 7.901, "b": 8.385, "c": 11.196}, "sites": [["Ag", "4e", 0, 0.25, 0.6461], ["Sc", "4c", 0.25, 0.25, 0.25], ["Np", "4a", 0, 0, 0], ["Se", "8h", 0, 0.0289, 0.2497], ["Se", "8i", 0.2412, 0.25, 0.0078]], "relaxed_in": "r²SCAN+rVV10", "before_relaxation": {"source": "a calculated one from the Alexandria database", "space_group": "Imma", "cell": {"a": 7.973, "b": 8.384, "c": 11.36}, "sites": [["Ag", "4e", 0, 0.25, 0.6404], ["Sc", "4c", 0.25, 0.25, 0.25], ["Np", "4a", 0, 0, 0], ["Se", "8h", 0, 0.0276, 0.2472], ["Se", "8i", 0.2387, 0.25, 0.01]]}}, "notes_on_the_results": {"notes": ["Through its 4 Se, Ag shares corners with 6 Sc and 6 Np. Through its 6 Se, Sc shares edges with 2 Sc and 4 Np, and corners with 6 Ag. Through its 6 Se, Np shares edges with 4 Sc and 2 Np, and corners with 6 Ag.", "The formation energy is relative to fcc Ag, hcp Sc (ferromagnetic in r²SCAN+rVV10, unlike the real metal; the moments lower that metal by about 40 meV per Sc atom), α-Np and trigonal Se.", "Its gap is called direct or indirect in the zone of the magnetic cell, which is twice as large as the crystal's primitive cell and folds its bands. r²SCAN puts the filled 5f levels of neptunium too high and the empty ones too low, so the real gap may be much wider than r²SCAN's."]}, "run_times": {"relaxation_and_ground_state": ["The learned potential PET-OMat, first guess at the structure, which DFT may not use (14 atoms): 9 s on 4 vCPUs (Intel Xeon).", "r²SCAN+rVV10 single point, 3 runs (14 atoms, spin-polarised): from 3.1 min (45 k-points, light settings) to 4.5 min (3×3×3 k-mesh) on 4 vCPUs (Intel Xeon), summing to 11 min.", "r²SCAN+rVV10 single point, 10 runs (spin-polarised): from 30 s (14 atoms, 45 k-points, light settings) to 7.8 min (28 atoms, 64 k-points) on 16 vCPUs (Intel Xeon), summing to 30 min.", "r²SCAN+rVV10 relaxation, 2 runs (spin-polarised): 5.8 min (14 atoms, 48 k-points, 8 steps) and 5.9 min (28 atoms, 15 k-points, 4 steps) on 16 vCPUs (Intel Xeon).", "r²SCAN+rVV10 single point with band energies, 3 runs (28 atoms, spin-polarised): from 4.6 min (15 k-points, bands at 10 k-points) to 9.3 min (64 k-points, bands at 41 k-points) on 16 vCPUs (Intel Xeon), summing to 21 min.", "r²SCAN+rVV10+SOC single point with band energies (28 atoms, 15 k-points, bands at 10 k-points): 19 min on 16 vCPUs (AMD EPYC).", "Together these used 22 vCPU-hours."]}}